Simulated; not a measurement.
{"material": "amorphous SiO₂/largely crystalline HfO₂ with an oxide layer of 75% Na and 25% Mo", "family": "dipole layers between amorphous silica and largely crystalline hafnia", "design": {"dopant": "Na", "codopant": "Mo", "share": 25}, "added_cations_1e14_per_cm2": {"Mo": 1.81, "Na": 5.44}, "method": "Learned potentials made this structure. NEP89 quenched the two films, and PET-MAD relaxed them, and then, with every mass set to 25 u, melted the middle of the stack at 5000 K, held it at 3200 K for 4.5 ps, cooled it to 1400 K in 9 ps and then to 100 K, and relaxed it. r²SCAN at 500 eV (PAW, Γ point, dipole correction) then relaxed it for up to 12 steps, towards 0.12 eV/Å. Atoms tagged 0 stayed where the potentials put them, and those tagged 2 moved as one body. The undoped stacks' and crystalline oxides' values were calculated beforehand in the DFT code, with the same PAW files. A threshold shift is the vacuum step of a blank, which is the same stack with a layer of HfO₂, less this stack's.", "check_against_measurements": "This method missed its check: for six elements, differences between mean shifts were 0.32 V off, where 0.25 was allowed and predicting no change gives 0.44. That supports a large change's direction, and not its size. The other quantities are unchecked. No measured shift was compared for Mo. No measured shift was compared for Na.", "limits": "There is no silicon channel, gate metal or fixed charge, and the layer was put at the interface by hand. The potentials have no explicit long-range electrostatics. PET-MAD's energies favour large dipoles more than r²SCAN's do, so it probably exaggerates differences between layers. The slab's free faces can set its gap. The melt's height is fixed by an assumed volume for each oxide, which the added thickness mostly repeats.", "note": "This is one small glass. Its step scatters from glass to glass by 0.6 to 1.2 V, depending on the layer, so only the mean of many is a prediction. A state's shares are as the DFT code divides it among the atoms, and another division would give other shares.", "zero_of_the_shifts": "The blank only adds HfO₂ to HfO₂, which should shift nothing, yet its vacuum step lies 0.26 ± 0.05 V from that of the stack with no layer, for an unknown cause. So the zero of these shifts is unsure by about that much, and those from the blank were mostly more negative than the measured ones.", "threshold_shift_of_all_cells_V": {"mean": -1.388, "standard_error": 0.07, "cells": 127, "mean_from_the_stack_with_no_layer": -1.122}, "r2SCAN": {"vacuum_step_hafnia_less_silica_eV": -0.694, "slab_gap_eV": 2.155, "highest_filled_state_shares": {"O": 0.93, "Si": 0.0, "Hf": 0.06, "Na": 0.0, "Mo": 0.0}, "lowest_empty_state_shares": {"O": 0.37, "Si": 0.0, "Hf": 0.04, "Na": 0.01, "Mo": 0.59}, "threshold_shift_V": -0.877, "largest_force_left_eV_per_angstrom": 0.089, "dopants": {"Mo": {"effective_coordination_number": 4.4, "oxygen_bond_angstrom": 1.826, "share_of_its_oxygens_on_Si": 0.1, "share_of_its_oxygens_on_Hf": 0.7}, "Na": {"effective_coordination_number": 3.74, "oxygen_bond_angstrom": 2.338, "share_of_its_oxygens_on_Si": 0.45, "share_of_its_oxygens_on_Hf": 0.5}}, "Si_O_Si_bridges": 45, "oxygens_on_one_Si": 6, "O_O_bonds": 0}, "structure_from_the_learned_potentials": {"cell_angstrom": [10.5, 10.5, 29.0], "elements": "O Si Si O O Si Si O O Si O O O O O O Si Si O O O O O Si O O O O O Si O O Si Si Si O O O O O Si O Si O O Si O Si O O O O O O Si Si Si O Si O Si O O O O O Si Si Si O O O O O O O Hf O O Hf Hf O Hf O Hf O O Hf O O O Hf O O Hf O Hf O O Hf O O O O Hf O O O Hf Hf O O O Hf O Hf O Hf O O O Hf O Hf O Hf O O O Hf O O Hf O O Hf O Hf O O O Hf O O Na Na O O Mo O O O Na O O Na Mo Na Na O O", "tags": "01110110100100100000110011110000010110001101001101000110001101001101100012212112121121211212222111121122221221122221211121122112121112212211212211111111111111111", "positions_angstrom": [[3.617, 1.126, 7.435], [0.004, 0.458, 11.715], [7.719, 2.969, 10.634], [8.047, 1.426, 10.235], [2.63, 7.328, 5.608], [7.117, 4.326, 13.283], [2.755, 1.262, 11.485], [6.095, 4.151, 5.845], [4.959, 7.278, 15.108], [1.507, 3.139, 6.231], [9.418, 0.23, 6.062], [2.102, 8.27, 10.136], [2.141, 4.634, 5.992], [0.182, 6.115, 6.054], [6.143, 3.067, 10.243], [10.441, 2.784, 5.898], [6.279, 2.517, 6.035], [1.749, 6.162, 6.384], [7.219, 9.412, 6.913], [8.988, 1.961, 7.985], [3.042, 10.214, 11.741], [7.822, 3.338, 12.209], [2.459, 2.173, 5.334], [8.832, 9.543, 7.014], [7.289, 5.92, 13.031], [4.502, 8.232, 11.201], [8.936, 6.418, 11.073], [2.423, 7.752, 12.759], [9.32, 8.074, 6.618], [2.61, 7.685, 8.703], [4.846, 8.746, 6.375], [6.202, 2.205, 7.634], [6.778, 5.261, 6.835], [7.597, 6.926, 11.782], [9.443, 6.507, 6.99], [10.486, 0.916, 10.164], [5.509, 4.079, 13.303], [1.699, 2.822, 7.826], [9.465, 6.393, 8.621], [7.808, 2.2, 5.583], [9.155, 9.364, 12.949], [6.339, 6.629, 10.768], [3.26, 8.761, 6.151], [0.517, 5.067, 10.552], [5.09, 1.649, 5.318], [9.194, 1.832, 6.36], [2.787, 1.624, 9.917], [2.952, 8.609, 11.544], [9.324, 9.931, 8.513], [8.667, 4.036, 9.869], [3.969, 6.852, 9.017], [2.619, 8.9, 7.629], [6.53, 4.688, 8.335], [9.123, 0.53, 12.609], [4.298, 2.994, 13.551], [3.077, 2.262, 8.462], [6.088, 8.315, 7.281], [6.265, 6.781, 6.791], [9.602, 5.394, 9.952], [1.254, 1.435, 12.203], [3.602, 1.123, 5.804], [3.03, 3.928, 14.006], [8.343, 5.433, 6.491], [1.749, 6.509, 7.991], [7.929, 8.454, 12.272], [0.058, 9.317, 11.937], [5.746, 3.326, 8.712], [9.192, 0.911, 9.195], [5.188, 7.456, 9.974], [5.972, 8.356, 8.914], [3.092, 10.142, 5.301], [4.138, 3.494, 8.562], [3.963, 9.507, 19.892], [0.192, 7.914, 21.675], [0.24, 9.666, 23.63], [9.31, 9.82, 19.577], [1.606, 9.664, 22.155], [1.301, 9.645, 20.074], [6.038, 9.777, 15.784], [6.855, 2.657, 22.174], [10.244, 8.019, 19.503], [5.444, 0.912, 21.685], [2.054, 4.12, 15.778], [1.254, 0.82, 18.119], [9.447, 4.408, 23.266], [6.621, 6.306, 20.002], [8.299, 9.661, 23.696], [10.476, 4.394, 19.476], [6.604, 4.606, 17.977], [7.966, 4.407, 21.887], [10.192, 6.107, 14.529], [6.855, 6.158, 22.173], [3.042, 9.662, 23.69], [8.301, 6.161, 23.695], [1.606, 2.663, 22.153], [4.132, 5.939, 19.323], [5.266, 7.971, 19.594], [4.154, 2.902, 19.487], [7.965, 4.008, 14.652], [6.858, 9.659, 22.169], [1.288, 7.99, 18.088], [6.47, 9.656, 19.961], [5.485, 2.657, 23.646], [5.439, 4.407, 21.687], [1.605, 6.164, 22.155], [2.721, 7.914, 21.871], [0.17, 3.739, 15.439], [7.97, 7.909, 21.882], [9.445, 7.91, 23.265], [5.513, 4.402, 19.574], [6.244, 7.766, 17.683], [5.441, 7.903, 21.687], [8.3, 2.657, 23.699], [9.447, 0.911, 23.264], [5.486, 6.156, 23.646], [2.544, 9.625, 18.485], [0.19, 4.412, 21.674], [5.467, 0.926, 19.548], [1.633, 4.274, 17.997], [9.487, 8.994, 14.424], [0.242, 2.663, 23.631], [2.538, 2.437, 18.482], [6.602, 2.592, 20.066], [4.188, 4.411, 23.268], [5.484, 9.66, 23.637], [2.477, 6.299, 18.238], [1.329, 6.093, 19.929], [2.723, 0.912, 21.869], [9.467, 2.654, 19.216], [4.188, 7.91, 23.268], [9.019, 7.831, 17.974], [6.152, 1.254, 17.62], [10.375, 0.911, 19.645], [2.719, 4.416, 21.872], [0.241, 6.161, 23.632], [4.695, 1.006, 16.322], [0.194, 0.917, 21.674], [4.19, 0.91, 23.266], [9.272, 6.014, 19.747], [3.798, 0.787, 18.235], [7.972, 0.91, 21.879], [7.892, 6.219, 18.211], [3.043, 2.662, 23.682], [3.042, 6.164, 23.687], [7.799, 2.734, 17.788], [8.326, 9.006, 16.254], [3.79, 2.266, 12.192], [9.443, 4.883, 17.453], [9.221, 5.108, 15.542], [2.529, 5.954, 16.227], [1.344, 2.696, 20.088], [3.592, 9.721, 16.237], [0.717, 3.768, 12.352], [7.993, 6.307, 16.035], [3.193, 2.61, 16.518], [3.956, 6.182, 13.394], [5.046, 8.409, 16.364], [1.09, 8.078, 14.65], [0.586, 7.118, 11.549], [4.874, 1.894, 14.559], [3.825, 7.969, 17.909]]}, "structure_after_r2SCAN": {"cell_angstrom": [10.5, 10.5, 29.0], "elements": "O Si Si O O Si Si O O Si O O O O O O Si Si O O O O O Si O O O O O Si O O Si Si Si O O O O O Si O Si O O Si O Si O O O O O O Si Si Si O Si O Si O O O O O Si Si Si O O O O O O O Hf O O Hf Hf O Hf O Hf O O Hf O O O Hf O O Hf O Hf O O Hf O O O O Hf O O O Hf Hf O O O Hf O Hf O Hf O O O Hf O Hf O Hf O O O Hf O O Hf O O Hf O Hf O O O Hf O O Na Na O O Mo O O O Na O O Na Mo Na Na O O", "tags": "01110110100100100000110011110000010110001101001101000110001101001101100012212112121121211212222111121122221221122221211121122112121112212211212211111111111111111", "positions_angstrom": [[3.617, 1.126, 7.435], [-0.007, 0.435, 11.696], [7.702, 2.963, 10.657], [8.034, 1.421, 10.239], [2.63, 7.328, 5.608], [7.024, 4.321, 13.294], [2.766, 1.232, 11.476], [6.095, 4.151, 5.845], [4.742, 7.331, 15.146], [1.507, 3.139, 6.231], [9.418, 0.23, 6.062], [2.124, 8.273, 10.14], [2.141, 4.634, 5.992], [0.182, 6.115, 6.054], [6.132, 3.059, 10.239], [10.441, 2.784, 5.898], [6.279, 2.517, 6.035], [1.749, 6.162, 6.384], [7.219, 9.412, 6.913], [8.988, 1.961, 7.985], [3.134, 10.2, 11.712], [7.739, 3.326, 12.234], [2.459, 2.173, 5.334], [8.832, 9.543, 7.014], [7.235, 5.908, 13.007], [4.516, 8.146, 11.228], [8.96, 6.376, 11.1], [2.404, 7.764, 12.765], [9.32, 8.074, 6.618], [2.61, 7.685, 8.703], [4.846, 8.746, 6.375], [6.202, 2.205, 7.634], [6.778, 5.261, 6.835], [7.6, 6.896, 11.76], [9.443, 6.507, 6.99], [10.475, 0.939, 10.158], [5.404, 4.116, 13.287], [1.699, 2.822, 7.826], [9.465, 6.393, 8.621], [7.808, 2.2, 5.583], [9.154, 9.329, 12.909], [6.379, 6.595, 10.705], [3.26, 8.761, 6.151], [0.558, 5.075, 10.48], [5.09, 1.649, 5.318], [9.194, 1.832, 6.36], [2.789, 1.611, 9.91], [2.977, 8.592, 11.551], [9.324, 9.931, 8.513], [8.669, 4.021, 9.902], [3.969, 6.852, 9.017], [2.619, 8.9, 7.629], [6.53, 4.688, 8.335], [9.124, 0.5, 12.603], [4.18, 3.049, 13.568], [3.077, 2.262, 8.462], [6.088, 8.315, 7.281], [6.265, 6.781, 6.791], [9.611, 5.381, 9.948], [1.268, 1.36, 12.194], [3.602, 1.123, 5.804], [2.897, 3.986, 13.994], [8.343, 5.433, 6.491], [1.749, 6.509, 7.991], [7.917, 8.431, 12.231], [0.032, 9.291, 11.869], [5.746, 3.326, 8.712], [9.179, 0.913, 9.196], [5.202, 7.429, 9.965], [5.972, 8.356, 8.914], [3.092, 10.142, 5.301], [4.138, 3.494, 8.562], [3.694, 9.533, 19.904], [-0.075, 7.985, 21.695], [-0.026, 9.736, 23.65], [9.063, 9.888, 19.612], [1.34, 9.734, 22.175], [1.05, 9.719, 20.086], [5.789, 9.847, 15.8], [6.589, 2.727, 22.194], [10.002, 8.091, 19.521], [5.177, 0.982, 21.705], [1.877, 4.187, 15.791], [1.021, 0.886, 18.129], [9.18, 4.478, 23.286], [6.38, 6.371, 20.019], [8.033, 9.732, 23.715], [10.242, 4.453, 19.495], [6.372, 4.675, 17.983], [7.7, 4.477, 21.907], [10.033, 6.117, 14.556], [6.589, 6.228, 22.193], [2.775, 9.732, 23.71], [8.034, 6.232, 23.715], [1.34, 2.733, 22.172], [3.89, 5.997, 19.323], [5.028, 8.041, 19.618], [3.916, 2.989, 19.485], [7.791, 4.015, 14.701], [6.592, 9.729, 22.189], [1.044, 8.054, 18.098], [6.211, 9.725, 19.984], [5.219, 2.728, 23.666], [5.173, 4.477, 21.707], [1.338, 6.234, 22.175], [2.455, 7.984, 21.891], [0.008, 3.773, 15.5], [7.703, 7.979, 21.902], [9.179, 7.98, 23.285], [5.28, 4.477, 19.591], [6.015, 7.833, 17.694], [5.174, 7.973, 21.706], [8.033, 2.727, 23.719], [9.181, 0.981, 23.284], [5.219, 6.226, 23.666], [2.299, 9.69, 18.489], [-0.077, 4.483, 21.694], [5.236, 1.014, 19.564], [1.431, 4.346, 17.999], [9.488, 8.938, 14.376], [-0.024, 2.733, 23.651], [2.302, 2.501, 18.492], [6.357, 2.668, 20.088], [3.922, 4.481, 23.287], [5.218, 9.73, 23.656], [2.237, 6.362, 18.25], [1.09, 6.162, 19.943], [2.457, 0.982, 21.889], [9.223, 2.726, 19.256], [3.922, 7.98, 23.287], [8.769, 7.901, 18.0], [5.918, 1.331, 17.645], [10.134, 0.973, 19.656], [2.453, 4.486, 21.891], [-0.025, 6.232, 23.652], [4.467, 1.067, 16.357], [-0.072, 0.987, 21.693], [3.923, 0.98, 23.286], [9.03, 6.067, 19.768], [3.565, 0.854, 18.279], [7.706, 0.98, 21.899], [7.67, 6.268, 18.23], [2.776, 2.733, 23.702], [2.776, 6.235, 23.707], [7.572, 2.8, 17.773], [8.129, 8.865, 16.099], [3.714, 2.314, 12.194], [9.241, 4.922, 17.482], [9.05, 5.142, 15.572], [2.272, 6.047, 16.219], [1.107, 2.763, 20.1], [3.348, 9.793, 16.277], [1.071, 3.778, 12.209], [7.824, 6.364, 16.04], [2.997, 2.681, 16.536], [3.961, 6.204, 13.4], [4.818, 8.474, 16.395], [1.081, 7.968, 14.791], [0.602, 7.1, 11.557], [4.712, 1.958, 14.599], [3.585, 8.023, 17.908]]}, "run_times": ["melt and quench of 2 cells with the learned potential PET-MAD, 64 runs (161 atoms): 1,928 to 7,036 s each on 4 vCPUs (AMD EPYC, Intel Xeon).", "r²SCAN relaxation, 127 runs (161 atoms): 103 to 718 s each on 16 vCPUs (AMD EPYC, Intel Xeon).", "HSE06 single point, 4 runs (161 atoms): 745 to 790 s each on 16 vCPUs (AMD EPYC, Intel Xeon)."]}